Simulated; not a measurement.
{"formula": "In5Te", "space_group": "Cm", "property": "plasma frequency and Fermi velocity", "method": {"name": "r²SCAN", "program": "The DFT code and BoltzTraP2 26.3.1", "known_error": "In our tests on 28 metals, its plasma frequencies missed the measured ones by 13% in the median and were mostly too high, most of all in the magnets Fe and FeSn, at 1.7 and 2.6 times the measured."}, "notes": ["BoltzTraP2 interpolated the bands from 2431 irreducible k-points. The sums over the Fermi surface are at 300 K, without spin–orbit coupling. The plasma frequency is Drude's, unscreened. All electrons are taken to have one mean free path λ, which isn't calculated. Correlations that make electrons heavier are left out."], "caution": "The crystal's structure or ground state is in some doubt; see the notes after the results.", "structure": {"cell": {"a": 12.706, "b": 4.119, "c": 8.027, "beta": 123.53}, "sites": [["In", "2a", 0, 0, 0], ["In", "2a", 0.1116, 0, 0.7531], ["In", "2a", 0.3175, 0, 0.6595], ["In", "2a", 0.4592, 0, 0.4132], ["In", "2a", 0.7849, 0, 1.0691], ["Te", "2a", 0.6641, 0, 0.3203]], "relaxed_in": "r²SCAN", "starting_structure": "a calculated one from the Alexandria database"}, "values": {"plasma_frequency_eV": 5.13, "rms_fermi_velocity_1e5_m_per_s": 8.53, "resistivity_times_mean_free_path_1e-16_ohm_m2": 17.2, "lowest_plasma_frequency_eV": 4.07, "highest_plasma_frequency_eV": 5.6, "resistivity_times_mean_free_path_along_best_axis_1e-16_ohm_m2": 14.3, "resistivity_times_mean_free_path_along_worst_axis_1e-16_ohm_m2": 25.1}, "ground_state": {"method": "r²SCAN", "program": "dft", "energy_above_hull_meV_per_atom": 84, "magnetic_order": "none"}, "notes_on_the_results": {"notes": ["The plasma frequency is 5.60 eV at 9° from a, 5.57 along b and 4.07 at 9° from the normal to the ab plane, with a root mean square of 5.13. On their own k-mesh, these sums have 0.40 states per eV and atom at the Fermi level.", "The resistivity times λ is 14.3 × 10⁻¹⁶ Ω m² at 8° from a, 15.5 along b and 25.1 at 8° from the normal to the ab plane, with a harmonic mean of 17.2.", "The remaining notes are on the crystal's structure and ground state.", "The crystal's relaxation moved far from the starting structure."]}, "run_times": {"this_property": ["r²SCAN single point with band energies (6 atoms, 240 k-points, bands at 128 k-points): 31 s on 4 vCPUs (AMD EPYC).", "r²SCAN single point with band energies, 6 runs (6 atoms, 240 k-points): from 16 s (bands at 319 k-points) to 2.2 min (bands at 2,431 k-points) on 16 vCPUs (AMD EPYC), summing to 4.3 min.", "BoltzTraP2, band interpolation and Boltzmann transport, 4 runs (6 atoms, 5 bands): from 11 s (128 irreducible k-points) to 37 s (2,431 irreducible k-points) on 4 vCPUs (AMD EPYC), summing to 74 s.", "Together these used 76 vCPU-minutes."]}}